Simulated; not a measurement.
{"formula": "GaP", "space_group": "F-43m", "property": "sound speeds, the Debye temperature, and rough estimates of the thermal conductivity", "method": {"name": "Christoffel's equation for sound, starting from the crystal as relaxed in OFR2", "program": "VASP 6.6.1", "run_in": "OFR2", "by_quantity": ["Debye temperature, longitudinal speed of sound, transverse speed of sound: OFR2, from the elastic constants"], "in_general": "The elastic constants, from strained cells in the ground state's own method, give the speeds and the Debye temperature. Cahill's model gives the conductivity of a glass, and Slack's formula a rough one for the crystal, with no scattering calculated and the anharmonicity guessed from Poisson's ratio. In our test on 51 measured crystals, with r²SCAN's elastic constants, Slack's was typically off by a factor of 2.6, either way. The ground state's own program gives the stresses. Our own scripts fit the elastic constants to them, and apply the published formulas."}, "structure": {"cell": {"a": 5.439}, "sites": [["Ga", "4a", 0, 0, 0], ["P", "4c", 0.25, 0.25, 0.25]], "relaxed_in": "OFR2", "starting_structure": "a measured one from the Crystallography Open Database"}, "values": {"longitudinal_sound_speed_of_a_polycrystal_in_km/s": 6.25, "shear_sound_speed_of_a_polycrystal_in_km/s": 3.62, "Debye_mean_of_the_sound_speeds_in_km/s": 3.99, "highest_sound_speed_in_any_direction_in_km/s": 6.62, "lowest_sound_speed_in_any_direction_in_km/s": 3.02, "acoustic_impedance_of_a_polycrystal_in_MRayl": 26.0, "Debye_temperature_from_the_elastic_constants_in_K": 436, "least_lattice_thermal_conductivity_at_300_K_by_Cahill's_model_in_W/(m_K)": 0.89, "lattice_thermal_conductivity_at_300_K_by_Slack's_formula_in_W/(m_K)": 34.4}, "notes_on_the_results": {"notes": ["Sound, from the elastic constants by VASP's OFR2: in a polycrystal 6.25 km/s lengthwise and 3.62 in shear, from a bulk modulus of 89.9 GPa, a shear modulus of 54.4 GPa and a density of 4.16 g/cm³. Its acoustic impedance is 26.0 MRayl.", "The three waves' speeds in km/s are 5.81, 4.08 and 4.08 along a. Over all directions they range from 3.02 to 6.62.", "Debye temperature: 436 K, from a mean speed of 3.99 km/s, which is over the single crystal's directions and weights the slowest waves most.", "Cahill's model gives 0.89 W/(m K) at 300 K for the conductivity that its lattice would have as a glass, which is roughly the least that it could have.", "Slack's formula gives 34 W/(m K) at 300 K, for 2 atoms in the primitive cell and a Grüneisen parameter of 1.49, which is only guessed from Poisson's ratio, 0.25. No scattering of phonons was calculated."]}, "run_times": {"this_calculation": ["The learned potential PET-OMat, finite-difference Hessian to precondition DFT's relaxation, 2 runs (2 atoms): 10 s each on 4 vCPUs (AMD EPYC).", "VASP, OFR2 relaxation in a fixed cell for the elastic constants, 2 runs (2 atoms, 432 k-points, 2 steps): 65 to 66 s each on 4 vCPUs (AMD EPYC).", "Together these used 10 vCPU-minutes."]}}